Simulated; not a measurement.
{"formula": "Mg2C3", "space_group": "Pnnm", "property": "infrared spectrum", "method": {"name": "r²SCAN, from the harmonic vibrations at Γ and the Born charges", "program": "dft", "known_error": "In our tests of r²SCAN on 200 measured infrared and Raman lines of 41 crystals, half of the frequencies were within 1.6% and nine in ten within 7%, soft ones worst, but no intensity was compared with a measurement."}, "notes": ["By symmetry, the optical modes are 4Ag + 4B1g + 2B2g + 2B3g, seen in Raman spectra alone; 2B1u + 5B2u + 5B3u, seen in infrared spectra alone; and 3Au, seen in neither.", "The lines are at their harmonic, transverse frequencies. Stability away from Γ wasn't calculated. Only some are described one by one, mostly the strongest. Intensities are areas, averaged over directions and for a mole of the formula as it's written. A relative one has the largest as 100, and is null where symmetry forbids the line. Brackets give the direction of the field that is absorbed. Only the main shares of the kinetic energy are given. A line with no motion named may still stretch bonds.", "The remaining notes are on the crystal's structure and ground state.", "The gap in r²SCAN is typically 20 to 30% too narrow, by our tests."], "structure": {"cell": {"a": 5.263, "b": 6.401, "c": 3.718}, "sites": [["Mg", "4g", 0.3917, 0.209, 0], ["C", "2a", 0, 0, 0], ["C", "4g", 0.207, 0.8827, 0]], "relaxed_in": "r²SCAN", "starting_structure": "a calculated one from the Materials Project"}, "values": {"infrared_active_lines": 12, "strongest_line_cm-1": 1753, "its_intensity_km_per_mol": 3019, "total_intensity_km_per_mol": 6687, "highest_polar_longitudinal_frequency_cm-1": 1853, "lines": [{"frequency_cm-1": 109, "symmetry": "B2g", "relative_intensity": null, "raman_active": true, "kinetic_energy": "Mg 69%, C 31%"}, {"frequency_cm-1": 243, "symmetry": "B3u (∥ a)", "relative_intensity": 2, "raman_active": false, "kinetic_energy": "Mg 100%"}, {"frequency_cm-1": 353, "symmetry": "B3u (∥ a)", "relative_intensity": 17, "raman_active": false, "kinetic_energy": "C 68%, Mg 32%", "motion": "shifts C₃ groups"}, {"frequency_cm-1": 364, "symmetry": "B2u (∥ b)", "relative_intensity": 19, "raman_active": false, "kinetic_energy": "C 56%, Mg 44%", "motion": "shifts C₃ groups"}, {"frequency_cm-1": 388, "symmetry": "B1u (∥ c)", "relative_intensity": 18, "raman_active": false, "kinetic_energy": "C 59%, Mg 41%", "motion": "shifts C₃ groups"}, {"frequency_cm-1": 413, "symmetry": "B2u (∥ b)", "relative_intensity": 5, "raman_active": false, "kinetic_energy": "C 73%, Mg 27%", "motion": "shifts C₃ groups"}, {"frequency_cm-1": 414, "symmetry": "B3u (∥ a)", "relative_intensity": 16, "raman_active": false, "kinetic_energy": "C 89%", "motion": "shifts C₃ groups"}, {"frequency_cm-1": 645, "symmetry": "B1u (∥ c)", "relative_intensity": 3, "raman_active": false, "kinetic_energy": "C 98%", "motion": "bends C₃ groups"}, {"frequency_cm-1": 1753, "symmetry": "B2u (∥ b)", "relative_intensity": 40, "raman_active": false, "kinetic_energy": "C 100%", "motion": "stretches C–C antisymmetrically"}, {"frequency_cm-1": 1753, "symmetry": "B3u (∥ a)", "relative_intensity": 100, "raman_active": false, "kinetic_energy": "C 100%", "motion": "stretches C–C antisymmetrically"}], "all_absorbing_lines_cm-1": [243, 271, 353, 364, 388, 413, 414, 645, 662, 667, 1753, 1753], "their_relative_intensities": [2, 0, 17, 19, 18, 5, 16, 3, 1, 0, 40, 100]}, "ground_state": {"method": "r²SCAN", "program": "dft", "energy_above_hull_meV_per_atom": 59, "magnetic_order": "none"}, "notes_on_the_results": {"notes": ["The Born charges, as means over directions and each element's atoms, are 2.02 for Mg and −1.35 for C."]}, "run_times": {"this_property": ["r²SCAN DFPT Γ-point phonons, permittivity and Born charges with their ground state (10 atoms, 120 k-points, 480-point k-mesh for the field's response in a reduced basis): 2.4 min on 16 vCPUs (Intel Xeon)."]}}